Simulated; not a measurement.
{"formula": "HfTaSe", "space_group": "P4/nmm", "property": "one free layer's structure and bands, and the energy to peel it off the crystal", "method": {"name": "r²SCAN+rVV10", "program": "dft", "known_error": "In our tests its exfoliation energies lay within the wide scatter of measurements for three crystals and 35% under the one measurement for a fourth, and of gapless layers only graphene has been compared, whose work function it put 0.3 eV too low."}, "notes": ["The layer's values leave out spin–orbit coupling.", "The shortest contact between the crystal's layers is Se–Se.", "The layer was relaxed with about 14 Å of vacuum between its images, keeping its symmetry, and wasn't tested for distortions or unstable vibrations. Its cell is converged to about 0.3% by its stress, with any steps made between relaxations in fixed cells.", "The space group and the ground state are the bulk crystal's, as are the sizes of the errors in the later notes, though their warnings about the method hold for the layer too."], "structure": {"free_layer": {"layer_group_in_its_standard_setting": "p4/nmm", "cell": {"a": 3.476, "b": 3.476, "gamma": 90.0}, "columns": ["element", "x", "y", "height_Å"], "atoms": [["Hf", 0.5, 0.5, -2.467], ["Hf", 0.0, 0.0, 2.467], ["Ta", 0.0, 0.0, -0.731], ["Ta", 0.5, 0.5, 0.731], ["Se", 0.0, 0.0, -3.585], ["Se", 0.5, 0.5, 3.585]], "relaxed_in": "r²SCAN+rVV10"}, "bulk_crystal": {"origin_choice": 2, "cell": {"a": 3.485, "c": 9.818}, "sites": [["Hf", "2c", 0.25, 0.25, 0.2519], ["Ta", "2c", 0.25, 0.25, 0.9269], ["Se", "2c", 0.25, 0.25, 0.6375]], "relaxed_in": "r²SCAN+rVV10", "starting_structure": "a calculated one, made by putting other elements into a structure from the Materials Project or the Crystallography Open Database and relaxing it with the learned potential PET-OMat"}}, "values": {"exfoliation_energy_meV_per_Å2": 33.5, "exfoliation_energy_meV_per_atom": 68, "layer_band_gap_eV": 0.0, "layer_states_at_fermi_level_per_eV_per_atom": 0.64, "layer_work_function_eV": 4.06, "layer_magnetic_order": "none", "layer_thickness_between_outermost_nuclei_Å": 7.17, "layer_strain_when_freed_percent": -0.3, "layer_spacing_in_the_crystal_Å": 9.82, "shortest_contact_between_layers_Å": 3.66}, "ground_state": {"method": "r²SCAN+rVV10", "program": "dft", "energy_above_hull_meV_per_atom": 44, "magnetic_order": "none"}, "run_times": {"this_property": ["r²SCAN+rVV10 single point, 5 runs (6 atoms): from 14 s (256 k-points, cell with vacuum) to 37 s (256 k-points, spin-polarised, cell with vacuum) on 4 vCPUs (AMD EPYC), summing to 2.1 min.", "r²SCAN+rVV10 single point (6 atoms, 1,792 k-points): 30 s on 16 vCPUs (AMD EPYC).", "r²SCAN+rVV10 relaxation in a fixed cell, 3 runs (6 atoms, 256 k-points, cell with vacuum): from 7 s to 12 s (both of those: 4 steps) on 16 vCPUs (AMD EPYC), summing to 31 s.", "r²SCAN+rVV10 single point with band energies (6 atoms, 256 k-points, bands at 100 k-points, cell with vacuum): 9 s on 16 vCPUs (AMD EPYC).", "Together these used 27 vCPU-minutes."]}}